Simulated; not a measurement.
{"step": "CH3N* → CH2N* + H*", "face": "IrSi(011)", "about": "Part of a network of reactions for the thermal atomic layer deposition of IrSi on itself. The slab was cut from the crystal at rev-vdW-DF2's lattice (a = 5.556, b = 3.295, c = 6.265 Å), and is 7.4 Å thick, with its lowest 50% of atoms held and Si outermost. In rev-vdW-DF2 it had the lowest surface energy, by only 1 to 3%, of 38 endings of 9 low-index faces that aren't polar, each in its smallest cell, at chemical potentials midway between those of the film's equilibria with its two neighbouring solids. In rev-vdW-DF2's tests of this slab with Cl, CO and an adatom, a finer k-mesh than the energies' moved an energy of adsorption by up to 0.03 eV (1.6%), and more held layers by 0.07 eV (4.1%), where the percentages are of those energies' mean size.", "method": "Plane-wave PAW DFT in our DFT code. rev-vdW-DF2 made the structures and vibrations, from starts that learned potentials proposed, and r²SCAN+rVV10, optB88-vdW and RPBE are single points on those structures. optB88-vdW is close kin to rev-vdW-DF2, so their agreement shows little, and RPBE has no dispersion, so it binds large fragments too weakly. A star marks what is adsorbed. Each fragment is alone in its cell on a clean face, where a film that grows is crowded and rough. Energies are electronic, with no zero-point energy unless they say so. The slab is Ir48Si48, with its lowest 48 atoms held, in a cell of 1.57 nm² by 22.5 Å, with a dipole correction. Its k-mesh is 2×2 shifted for structures and 2×2 shifted for energies, which are extrapolated from a Gaussian smearing of 0.2 eV. Each energy had a search for lower electronic states. rev-vdW-DF2's also tested for a magnet, and the other methods have spin only where it found one. Wavenumbers are with the slab held still, so by the reduced mass the stretch of a bond to one of its atoms is too low, by up to about half where that atom is much the lighter. Reactants and products are each at their lowest found, and apart, from runs that aren't among those timed here. Atoms count as bonded within 1.22 times the sum of their covalent radii plus 0.1 Å, and hollows of different stacking aren't told apart.", "search": "The learned potential PET-MAD began 18 scans and 40 guesses with the bonds half made, and refined the lowest, which it also tried at 24 other places. Another learned potential climbed from 32 copies of the lowest tops. DFT tried 3 of the lowest paths, and a lower one may exist. Moves between sites and conformers are taken to be faster than the step. One calculator jumped between all these structures, which is the likely cause of any warning on its trajectory's energy.", "known_errors": ["Against 15 barriers of small molecules on Ru, Rh, Ir and NiAl, derived from measurements (three are those of functionals that match molecular beams, one of them RPBE), the mean absolute error was 0.41 eV (46% of the mean size) in rev-vdW-DF2, 0.50 (55%) in r²SCAN+rVV10, 0.35 (39%) in optB88-vdW and 0.16 (18%) in RPBE. On average rev-vdW-DF2 put the 7 from the gas 0.56 eV (77%) too low, the 5 splittings on the surface 0.29 eV (31%) too low and the 3 recombinations 0.28 eV (22%) too high. In rev-vdW-DF2, 29 differences between them of over 0.2 eV (0.87 on average) were 58% off, and 86% had the right sign. So rev-vdW-DF2 missed our pass mark (0.2 eV and 25%, with differences under 50% off and 85% right in sign). RPBE met it. Trends between faces are barely tested. No measured case had a halogen, a precursor or a large ligand, or was on Mo or a silicide.", "A random 162 steps were searched again on PET-MAD alone, about three times as hard and from another seed. In rev-vdW-DF2 its top was over 0.1 eV lower (about 14% of a typical barrier) in 24, and that much higher in 11. Only 10 of the lower ones were converged saddles that lead to the products, and those were at most 0.5 eV lower.", "As a test of the program alone, VASP made r²SCAN+rVV10 single points on the same structures for 1099 steps of smaller fragments without spin. Its barriers differed from our DFT code's by a mean 0.004 eV (0.6% of their mean size), and by at most 0.03."], "outcome": "The top is a saddle that was converged on DFT's forces, with a negative curvature along its mode. DFT relaxations from its two sides gave the structures before and after it. Those could stop at 0.05 eV/Å, so either may be a shelf and no true minimum.", "top_above_the_reactants_eV": {"rev-vdW-DF2": 0.45, "r²SCAN+rVV10": 0.34, "optB88-vdW": 0.52, "RPBE": 0.4, "range": "0.18 eV, 42% of their mean size (0.18 eV without RPBE)"}, "reaction_energy_eV": {"rev-vdW-DF2": -0.02, "r²SCAN+rVV10": -0.12, "optB88-vdW": -0.07, "RPBE": -0.29, "range": "0.27 eV, 216% of their mean size (0.10 eV without RPBE)", "signs": "too near zero to tell"}, "rates": {"about": "By transition-state theory, at kT/h over the highest in free energy of the top and the two sides, with no tunnelling, diffusion or count of equivalent paths. Where two fragments meet, a constant is per site, and is to be multiplied by both coverages. The adsorbate's atoms vibrate harmonically on a rigid slab, with imaginary modes and those under 50 cm⁻¹ raised to that, which understates the entropy of what is loosely bound.", "°C": [200, 300, 400], "forward": {"rev-vdW-DF2_zero_point_change_to_the_top_eV": -0.14, "rev-vdW-DF2_prefactor_over_the_top_at_300_°C_per_s": "3.6e+12", "log10_rate_constant_per_s": {"rev-vdW-DF2": [9.3, 9.9, 10.3], "r²SCAN+rVV10": [10.5, 10.9, 11.1], "optB88-vdW": [8.5, 9.2, 9.7], "RPBE": [9.8, 10.3, 10.7], "range": [2.0, 1.7, 1.4], "range_without_RPBE": [2.0, 1.7, 1.4]}}, "backward": {"rev-vdW-DF2_zero_point_change_to_the_top_eV": 0.01, "rev-vdW-DF2_prefactor_over_the_top_at_300_°C_per_s": "3.0e+11", "log10_rate_constant_per_s": {"rev-vdW-DF2": [6.4, 7.2, 7.8], "r²SCAN+rVV10": [6.5, 7.3, 7.9], "optB88-vdW": [5.1, 6.2, 6.9], "RPBE": [4.1, 5.3, 6.2], "range": [2.4, 2.0, 1.7], "range_without_RPBE": [1.4, 1.1, 1.0]}}}, "in_rev-vdW-DF2": {"apart": {"CH3N*": "N to 2 Ir and 1 Si", "CH2N*": "N to 1 Si", "H*": "H to 1 Ir"}, "along_the_path": {"before": {"eV_against_the_top_on_the_structures_mesh": -0.32, "parting_C1–H2_Å": 1.12, "bonded": "N to 1 Ir and 1 Si"}, "top": {"eV_against_the_top_on_the_structures_mesh": 0.0, "parting_C1–H2_Å": 1.55, "bonded": "H to 1 Si; N to 1 Ir and 1 Si"}, "after": {"eV_against_the_top_on_the_structures_mesh": -0.45, "parting_C1–H2_Å": 3.1, "bonded": "H to 1 Si; N to 1 Ir and 1 Si"}}, "at_the_top": {"bonds_to_the_slab_Å": {"H2–Si(s)": [1.66], "N5–Si(s)": [1.76], "N5–Ir(s)": [2.12]}, "own_bonds_Å": {"C1–H3": 1.1, "C1–H4": 1.1, "C1–N5": 1.33}, "bader_charge_e": -1.15, "bader_charges_e": {"C1": 0.54, "H2": -0.36, "H3": 0.06, "H4": 0.07, "N5": -1.45}, "work_function_eV": {"clean": 4.95, "with_it": 4.66}, "d_band_centre_of_the_bonded_atoms_when_clean_eV": -2.14, "largest_move_of_a_slab_atom_Å": 0.28, "wavenumbers_cm-1": "808i 170 248 387 456 506 603 979 1090 1133 1321 1413 1489 2957 3048", "structure_Å": "C1 0.00 0.00 2.12; H2 0.38 -1.43 1.67; H3 0.64 0.11 3.01; H4 -1.04 -0.30 2.30; N5 0.24 0.79 1.08; Si(s) 0.34 -2.03 0.12; Ir(s) -0.53 0.12 -0.78; Si(s) 1.60 1.27 0.08"}}, "run_times": ["a search for a fragment's poses with the learned potential PET-MAD (101 atoms): 324 s on 16 vCPUs (AMD EPYC).", "a search for a step's saddles with the learned potential PET-MAD (101 atoms): 1,172 s on 16 vCPUs (AMD EPYC).", "rev-vdW-DF2 search for a saddle and its ends in our DFT code, with the learned potential PET-MAD choosing the steps (101 atoms): 857 s on 16 vCPUs (AMD EPYC).", "rev-vdW-DF2 relaxation of a slab in our DFT code (96 atoms): 55 s on 16 vCPUs (AMD EPYC).", "rev-vdW-DF2 single point on a slab in our DFT code, with a search for lower electronic states, 3 runs (96 to 101 atoms): 24 to 241 s each on 16 vCPUs (AMD EPYC).", "r²SCAN+rVV10 single point on a slab in our DFT code, with a search for lower electronic states, 2 runs (96 to 101 atoms): 126 to 139 s each on 16 vCPUs (AMD EPYC).", "optB88-vdW single point on a slab in our DFT code, with a search for lower electronic states, 2 runs (96 to 101 atoms): 24 to 33 s each on 16 vCPUs (AMD EPYC).", "RPBE single point on a slab in our DFT code, with a search for lower electronic states, 2 runs (96 to 101 atoms): 22 to 34 s each on 16 vCPUs (AMD EPYC, Intel Xeon).", "searches for saddles and their ends with a learned potential, and not DFT (101 atoms): 25 s on one shared H100.", "rev-vdW-DF2 force constants of an adsorbate by finite differences in our DFT code (101 atoms): 559 s on 16 vCPUs (AMD EPYC)."]}